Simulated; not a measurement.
{"fragment": "SiH2CH3", "formula": "SiCH5", "covered_by": "F*, 21 in the cell, or 16.9 a nm²", "face": "tetragonal WSi₂(112)", "about": "Part of a network of reactions for the thermal atomic layer deposition of WSi2 on itself. The slab was cut from the crystal at rev-vdW-DF2's lattice (a = 3.226, c = 7.858 Å), and is 8.4 Å thick, with its lowest 57% of atoms held and Si outermost. In rev-vdW-DF2 it had the lowest surface energy of 19 endings of 9 low-index faces that aren't polar, each in its smallest cell, at chemical potentials midway between those of the film's equilibria with its two neighbouring solids. In rev-vdW-DF2's tests of this slab with Cl, CO and an adatom, a finer k-mesh than the energies' moved an energy of adsorption by up to 0.005 eV (0.3%), a wider cell (where the site was the same) by 0.04 eV (2.4%), and more held layers by 0.09 eV (5.5%), where the percentages are of those energies' mean size. Its outer atoms shift off their symmetric places, in patterns that lie within 0.02 eV a cell of one another. The film is taken to be this form of the crystal, though it may grow in another, or be amorphous.", "method": "Plane-wave PAW DFT in our DFT code. rev-vdW-DF2 made the structures and vibrations, from starts that learned potentials proposed, and r²SCAN+rVV10, optB88-vdW and RPBE are single points on those structures. optB88-vdW is close kin to rev-vdW-DF2, so their agreement shows little. RPBE has no dispersion, so it binds large fragments too weakly, to the slab and to each other. A star marks what is adsorbed. Energies are electronic, with no zero-point energy unless they say so. PET-MAD ran with D3 dispersion. The slab is W24Si60, with its lowest 48 atoms held, in a cell of 1.24 nm² by 27.5 Å, with a dipole correction. Its k-mesh is 2×2 shifted for structures and 3×3 for energies, which are extrapolated from a Gaussian smearing of 0.2 eV. Each energy had a search for lower electronic states. rev-vdW-DF2's also tested for a magnet, and the other methods have spin only where it found one. In a bond or a structure the slab's atoms are marked (s) and the layer's (l), and z is from the slab's highest atom under the layer alone. Atoms count as bonded within 1.22 times the sum of their covalent radii plus 0.1 Å, and hollows of different stacking aren't told apart. Wavenumbers are with the slab held still, so by the reduced mass the stretch of a bond to one of its atoms is too low, by up to about half where that atom is much the lighter. The layer is held still too, so the stretch of a heavy atom's bond to one of its light atoms can be several times too low. The layer's copies are spectators, and whatever the equation names is added to them. Every structure has that same count, which stay whole on the slab but are arranged anew, and its energy is taken against the layer alone, as its own search arranged it, which needn't be the lowest way. What is added can squeeze the spectators into the rest of a small cell, which can cost more than on a wide face at this coverage. Only a metal atom that is added, bare or in a complex, may bond to spectators, and not if one of its ligands is their like. Any other bond to one counts as another species, and so as another step. Whether such a layer would form, or last at a process's temperature, isn't tested here.", "the_layer_alone_in_rev-vdW-DF2": {"copies_by_their_bonds": {"F to 1 Si": 13, "F to 1 Si and 1 W": 4, "F to 2 Si": 4}, "it_rebuilds_the_face": "It moves atoms of the slab by up to about 1.4 Å."}, "known_errors": ["Against 9 binding energies of H, O and small molecules on Ru, Rh and Ir, derived from measurements, the mean absolute error was 0.33 eV (29% of the mean size) in rev-vdW-DF2, 0.49 (43%) in r²SCAN+rVV10, 0.33 (29%) in optB88-vdW and 0.29 (25%) in RPBE. In rev-vdW-DF2, all of them were too strong. RPBE's error is mostly that of NH₃ and two alkanes, which it binds too weakly or not at all. In rev-vdW-DF2, 7 differences between them of over 0.2 eV (0.61 on average) were 25% off, and 100% had the right sign. So rev-vdW-DF2 missed our pass mark (0.2 eV and 25%, with differences under 50% off and 85% right in sign). Trends between faces are barely tested. No measured case had a halogen, a precursor or a large ligand, or was on Mo or a compound.", "That check is of clean faces. Among spectators only two values were checked, water's binding among O on Ru and CO's barrier to burning among O on Rh (with 0.44 of a layer, against the measured 0.5), and the mean absolute error was 0.18 eV (20% of the mean size) in rev-vdW-DF2, 0.33 (37%) in r²SCAN+rVV10, 0.18 (21%) in optB88-vdW and 0.27 (30%) in RPBE. These are too few for a pass.", "A lower arrangement may exist. A fragment that is no step's reactant has seldom had such a start.", "Of 161 random states and tops on covered faces, a search twice as long from another seed found one lower by over 0.1 eV for 29 (18%), by 1.12 eV at most, and only a higher one for 25. It found one for 1 of the 2 that had none.", "In 14 random cases with no spin in the narrower cells, VASP's r²SCAN+rVV10 gave the saddles' heights over their two ends within 0.008 eV of this program's on average (1.0% of their mean size), and 0.04 eV at worst."], "search": "The learned potential PET-MAD relaxed 124 starts, and then 96 changes to the lowest. Some were set aside, as one of the slab's atoms left its site (31 starts); it bonded to a spectator (21 starts); a spectator rose out of contact with the slab (11 starts); it broke up (1 start). Another learned potential relaxed the lowest again. DFT relaxed 4 of the proposed structures.", "reaction": "CH4(g) + SiH4(g) → SiH2CH3* + 1.5 H2(g)", "its_energy_eV": {"covered": {"rev-vdW-DF2": 0.52, "r²SCAN+rVV10": 0.5, "optB88-vdW": 0.37, "RPBE": 1.53, "range": "1.16 eV, 159% of their mean size (0.15 eV without RPBE)", "signs": "agree"}, "clean": {"rev-vdW-DF2": -0.67, "r²SCAN+rVV10": -0.72, "optB88-vdW": -0.7, "RPBE": -0.2}}, "rise_from_the_clean_face_eV": {"rev-vdW-DF2": 1.19, "r²SCAN+rVV10": 1.22, "optB88-vdW": 1.07, "RPBE": 1.74, "range": "0.67 eV, 51% of their mean size (0.15 eV without RPBE)", "signs": "agree"}, "in_rev-vdW-DF2": {"bonded": "Si to 1 Si", "bonded_on_the_clean_face": "Si to 1 Si", "bonds_to_the_slab_Å": {"Si5–Si(s)": [2.44]}, "own_bonds_Å": {"C1–H2": 1.1, "C1–H3": 1.1, "C1–H4": 1.1, "C1–Si5": 1.87, "Si5–H6": 1.49, "Si5–H7": 1.49}, "bader_charge_e": 0.39, "bader_charges_e": {"C1": -0.72, "H2": 0.04, "H3": 0.05, "H4": 0.03, "Si5": 2.25, "H6": -0.62, "H7": -0.62}, "work_function_eV": {"the_layer_alone": 6.62, "with_it": 6.15}, "wavenumbers_cm-1": "47 116 129 175 224 259 434 620 670 703 849 876 908 1240 1402 1409 2182 2207 2952 3030 3065", "to_the_nearest_spectators_Å": ["H7–F(l) 2.63", "H2–F(l) 2.81", "C1–F(l) 2.92"], "structure_Å": "C1 0.00 0.00 2.61; H2 -0.96 -0.39 2.24; H3 0.76 -0.79 2.54; H4 -0.13 0.27 3.67; Si5 0.52 1.57 1.73; H6 -0.46 2.66 2.00; H7 1.88 2.00 2.15; Si(s) 0.76 1.42 -0.69; F(l) 3.12 4.11 1.21; F(l) -1.85 -0.97 -0.37; F(l) 0.56 -1.78 0.36"}, "doubts": ["Some of these results are doubtful; see the notes after them."], "notes_on_the_results": {"doubts": ["SiH2CH3*, with the layer, moves an atom of the slab by about 1.14 Å, so it doesn't simply lie on the face as that was cut.", "In rev-vdW-DF2 1 of 5 starts of SiH2CH3* on the clean face didn't stay as they were. The lowest of those became SiHCH3* + H*, 0.37 eV below the given state, which may be short-lived."]}, "run_times": ["a search for a fragment's layers with the learned potential PET-MAD (113 atoms): 4,293 s on 16 vCPUs (AMD EPYC).", "anneals by molecular dynamics, and relaxations with a learned potential, and not DFT (105 atoms): 107 s on one shared H100.", "relaxations with a learned potential, and not DFT, 2 runs (105 to 112 atoms): 1 to 2 s each on one shared H100.", "rev-vdW-DF2 relaxation of a slab in our DFT code, 9 runs (105 to 112 atoms): 83 to 328 s each on 16 vCPUs (AMD EPYC, Intel Xeon).", "rev-vdW-DF2 single point on a slab in our DFT code, with a search for lower electronic states, 6 runs (105 to 112 atoms): 25 to 336 s each on 16 vCPUs (AMD EPYC, Intel Xeon).", "a search for a fragment's poses with the learned potential PET-MAD (91 atoms): 167 s on 16 vCPUs (AMD EPYC).", "a search for a fragment's poses among spectators with the learned potential PET-MAD (112 atoms): 1,090 s on 16 vCPUs (Intel Xeon).", "r²SCAN+rVV10 single point on a slab in our DFT code, with a search for lower electronic states, 3 runs (105 to 112 atoms): 167 to 247 s each on 16 vCPUs (AMD EPYC, Intel Xeon).", "optB88-vdW single point on a slab in our DFT code, with a search for lower electronic states, 3 runs (105 to 112 atoms): 58 to 119 s each on 16 vCPUs (AMD EPYC, Intel Xeon).", "RPBE single point on a slab in our DFT code, with a search for lower electronic states, 3 runs (105 to 112 atoms): 44 to 113 s each on 16 vCPUs (Intel Xeon).", "rev-vdW-DF2 force constants of an adsorbate by finite differences in our DFT code, 2 runs (112 atoms): 242 to 503 s each on 16 vCPUs (AMD EPYC, Intel Xeon)."]}